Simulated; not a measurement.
{"formula": "SrGa2Ge2O8", "space_group": "P2_1/c", "property": "refractive index and optical absorption", "method": {"name": "r²SCAN by independent particles, moved to HSE06's gap, without excitons, local fields, phonons or spin–orbit coupling", "program": "dft", "known_error": "In our tests on 54 crystals with direct gaps over 1.2 eV, it missed the refractive index measured below the gap by 3% on average, while Abbe numbers were about a quarter too high, and absorption near the edge was often only half the measured."}, "notes": ["The remaining notes are on the crystal's structure and ground state.", "The gap in r²SCAN is typically 20 to 30% too narrow, by our tests."], "values": {"refractive_index_at_long_wavelengths": 1.67, "electronic_permittivity": 2.78, "refractive_index_at_589_nm": 1.69, "refractive_index_at_589_nm_by_polarisation": {"along c": 1.68, "perpendicular to the bc plane": 1.69, "along b": 1.69}, "birefringence_at_long_wavelengths": 0.012, "birefringence_at_589_nm": 0.012, "abbe_number": 50, "onset_of_direct_absorption_at_1_per_μm_eV": 5.5, "onset_above_band_gap_eV": 0.35, "onset_of_direct_absorption_at_10_per_μm_eV": 6.05, "direct_absorption_at_589_nm_per_μm": 0, "efficiency_of_an_ideal_solar_cell_0.5_μm_thick_by_direct_absorption_percent": 0.0}, "structure": {"cell": {"a": 8.592, "b": 9.694, "c": 9.214, "beta": 90.51}, "sites": [["Sr", "4e", 0.2499, 0.0869, 0.1152], ["Ga", "4e", 0.069, 0.6934, 0.0532], ["Ga", "4e", 0.4329, 0.0762, 0.7348], ["Ge", "4e", 0.0618, 0.0799, 0.7428], ["Ge", "4e", 0.4411, 0.6986, 0.0575], ["O", "4e", 0.0166, 0.0789, 0.3089], ["O", "4e", 0.0666, 0.6271, 0.6183], ["O", "4e", 0.0697, 0.1976, 0.6001], ["O", "4e", 0.2448, 0.075, 0.8292], ["O", "4e", 0.2614, 0.6348, 0.0022], ["O", "4e", 0.4243, 0.1981, 0.5843], ["O", "4e", 0.433, 0.6296, 0.6174], ["O", "4e", 0.4809, 0.0917, 0.3055]], "relaxed_in": "r²SCAN", "starting_structure": "a measured one from the Crystallography Open Database"}, "ground_state": {"method": "r²SCAN", "program": "dft", "energy_above_hull_meV_per_atom": 0, "magnetic_order": "none"}, "notes_on_the_results": {"notes": ["Every transition is moved up by 1.20 eV, which makes the least direct gap 5.15 eV, as in HSE06. That is also its band gap.", "The transition across r²SCAN's least direct gap, at Γ, is forbidden or nearly so: its Kane energy 2|p|²/m is under 0.01 eV. The first transition at that point whose mean Kane energy is 1 eV or more lies 0.35 eV higher.", "Direct absorption that is under 1 per μm, but can still matter in a thick piece, begins at the least direct gap of 5.15 eV.", "The polarisations' onsets lie close together: their spread, from where one reaches 1 per μm to where all do, is 0.06 eV.", "The onsets share the error of HSE06's gap. In our tests on crystals other than halides to which it gave 4 to 6 eV, HSE06 missed 14 measured band gaps by 0.4 eV on average, nearly always too narrow, and 28 edges of absorption by as much, either way."]}, "run_times": {"this_property": ["HSE06 single point with band energies (52 atoms, 8 k-points, bands at 4 k-points): 62 s on 32 vCPUs (AMD EPYC).", "r²SCAN single point with independent-particle optics, 2 runs (52 atoms, 24 k-points): 41 s (1 k-point for the optics, 111 empty bands) and 20 min (181 empty bands) on 16 vCPUs (AMD EPYC).", "Together these used 6.1 vCPU-hours."]}}